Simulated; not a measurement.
{"formula": "La3Pd5Si", "space_group": "Imma", "property": "optical response and colour of a metal", "method": {"name": "r²SCAN", "program": "dft", "known_error": "In our tests on 21 metals, its reflectance near 633 nm missed the measured one by 4 percentage points in the median, but by 19 to 28 in copper, TiN and AuAl₂, and in an earlier test by 38 in VN."}, "notes": ["The spectrum is that of independent particles, without local fields or spin–orbit coupling. The free electrons' damping isn't calculated, but taken as 0.1 eV. The transitions between bands are smeared by 0.1 eV, and their lifetimes, which would smooth peaks and dips, are left out.", "A reflectance is a flat surface's at normal incidence, and the colour is that of its mirror reflection in daylight. They and ε are means over polarisations. The film is free-standing and has that mean ε, and the sunlight is AM1.5G. The sphere is far smaller than the wavelength, and a value for a range is a mean over photon energy.", "r²SCAN misplaces the f levels of La, so the transitions from or to them are unreliable.", "The lowest plasmon is taken as the first energy at which ε₁ rises through zero with an ε₂ under 2, or under 5 if that zero is sharp. The strongest peak of energy loss can lie far higher. Over 8 eV ε₁ often grazes zero, so the plasmon can be many eV wide, and another zero could have counted. Its energy hasn't been tested against measurement."], "structure": {"cell": {"a": 7.476, "b": 13.204, "c": 7.683}, "sites": [["La", "4e", 0, 0.25, 0.6321], ["La", "8h", 0, 0.0489, 0.2693], ["Pd", "4c", 0.25, 0.25, 0.25], ["Pd", "16j", 0.1975, 0.1082, 0.9373], ["Si", "4e", 0, 0.25, 0.0378]], "relaxed_in": "r²SCAN", "starting_structure": "a calculated one from the Materials Project"}, "values": {"unscreened_plasma_energy_of_free_electrons_eV": 2.29, "least_unscreened_plasma_energy_over_polarisations_eV": 2.05, "polarisation_of_plasmon_and_onset": "along a", "lowest_plasmon_eV": 10.78, "interband_onset_eV": null, "reflectance_percent": {"450 nm": 45, "550 nm": 50, "633 nm": 50, "650 nm": 51}, "permittivity_at_633_nm": {"ε1": 1.0, "ε2": 18}, "interband_ε2": {"0.5 eV": 61, "0.75 eV": 48, "1 eV": 34, "1.25 eV": 26, "1.5 eV": 21, "2 eV": 18, "3 eV": 12, "5 eV": 8.6}, "colour_CIELAB": {"L*": 76, "a*": -1, "b*": 4, "C*": 5}, "sunlight_absorbed_by_an_opaque_piece_percent": 46, "daylight_through_a_10_nm_film_percent": 27, "width_of_hyperbolic_range_eV": 0.0, "absorption_of_a_small_sphere_in_water_um2_per_um3": {"400 to 700 nm": 17, "700 to 1350 nm": 5.9}, "mean_interband_ε2_from_800_to_2500_nm": 36}, "ground_state": {"method": "r²SCAN", "program": "dft", "energy_above_hull_meV_per_atom": 0, "magnetic_order": "none"}, "notes_on_the_results": {"notes": ["The free electrons' plasma energy is 2.29 eV (2.6 along a, 2.2 along b and 2.1 along c). The plasmon is given for light polarised along a, where the crystal conducts best. That polarisation's ε₁ first rises through zero at 1.06 eV, but with an ε₂ of 26 that is too damped to count as a plasmon. The lowest zero that is sharp, or has little loss, is the plasmon at 10.78 eV.", "For light polarised along a, the ε₂ of the transitions between bands is already over 1 at 0.3 eV, the lowest energy that is looked at, so no onset is given. A clear window, in which it stays under 1 just above the plasmon, is looked for only where the plasmon lies under 5 eV.", "At 633 nm, by axis, ε is 0.63 + 21i along a, 0.42 + 20i along b and 2.0 + 13i along c. Depending on the polarisation, it reflects 54% along a, 53% along b and 44% along c, a contrast of 10 points.", "The absorption of a small sphere of it in water has no strong, clear peak between 0.5 and 5 eV, but rises to 57 μm² per μm³ by 5 eV. The sphere's plasmon needs ε₁ near −3.5 and a small ε₂.", "From 0.3 eV, the lowest energy that is looked at, to 1.88 eV, ε₁ is negative for one polarisation and positive for another, and that is the widest of several such stretches. But to count as hyperbolic it has to be larger in size than ε₂ in both, and no such range is 0.05 eV wide. Within that stretch it comes nearest at 1.24 eV, where ε is 5.1 + 23i along a, −5.5 + 25i along b and −3.5 + 30i along c."]}, "run_times": {"this_property": ["r²SCAN single point with independent-particle optics (18 atoms, 180 k-points, 230 empty bands): 68 min on 16 vCPUs (AMD EPYC)."]}}